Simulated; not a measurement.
{"case": "Te in place of P at the interface of Au(001) on InP(001)", "method": "The results below are calculated by density functional theory, and not measured. Each follows the name of its functional. The learned potential PET-MAD relaxed 54 starting structures. From its lowest and displacements of the best, r²SCAN in our DFT code (PAW, 500 eV, Gaussian smearing of 0.1 eV) relaxed 12 to 0.02 eV/Å on a shifted 3×3 k-mesh, and gave the listed sites' values on 5×5. The slab has a dipole correction. Its two ends are held, at the distance that PET-MAD's relaxation or else the clean cell gave, unless r²SCAN's stress across it was over 0.3 GPa and so reset that. HSE06, also in our DFT code, ran on the whole cell at r²SCAN's structures. Its value is its difference from r²SCAN on 3×3, added to r²SCAN's. Taking that on 2×2 instead moves the energies and shifts that are given by up to 0.05 eV. For 3 of HSE06's sites our DFT code warned that a state with a gap or unpaired electrons might lie lower, which wasn't pursued. Band edges are the bulk crystal's in the same functional, placed in the cell by the potential at its atoms. For the lower density, only each region's lowest site, and any undistorted rival of a distorted one, were relaxed again by r²SCAN in a wider cell, with spin where they had it and values on 3×3. The meshes leave a change of under about 0.03 eV between the densities unresolved. A site has spin only where a moment is given. Nothing has spin–orbit coupling.", "check_against_measurements": "Too few measurements were found to check this method on compounds: r²SCAN missed 5 measured shifts of the barrier, all but one by hydrogen at an unknown density, by 0.06 eV (root mean square), against 0.14 eV for guessing no change. At contacts on Si and Ge the same method failed its checks of both segregation energies and shifts. No measurement tested a segregation or partition energy at a contact on a compound, which site is lowest, the barriers themselves, or any value in HSE06 or at the lower density.", "numerical_checks": "In 24 cases at contacts, r²SCAN single points in VASP came within 0.08 eV of our DFT code's for one segregation energy each and any shift, and a finer k-mesh moved those by up to 0.04 eV. A longer search found no lower site for that energy but for a form of Se in Si that only a dense sheet can take. A slab thinner by a fifth moved four dopants' energies at one contact by up to 0.07 eV from the semiconductor's interior and 0.13 eV from the metal's.", "limits": "This is one ordered interface at 0 K, with one dopant atom in each cell. It has no steps, dislocations, vacancies, clusters or second phases, which can dominate a real sample, and nothing tests whether so much of the dopant would dissolve.", "interface": "Calculated figures here are r²SCAN's, unless another method is named. Au (fcc, space group Fm-3m, with a = 4.12 Å before straining) is laid with its (001) face on InP(001), and its [1 0 0] direction along the semiconductor's [1 1 0]. The semiconductor has r²SCAN's own lattice, and the contact is strained to fit it, by +1.3% both along that direction and across it. This orientation was picked because it fits a small cell, and needn't be the one in which a real film grows. The InP ends in a plane of 4 In. The next plane has 8 Au, and the one over it 8 Au. The bonds from the semiconductor to the contact, up to 1.2 times the sum of the covalent radii, are 16 In–Au of 2.78 to 2.93 Å. The slab has 28 Å of the semiconductor under 14 Å of the contact. The contact's far face is held on the strained crystal's sites, and is bare. Hydrogen closes 6 of the 8 bonds of the semiconductor's far face, and lone pairs fill the rest. The learned potential PET-MAD searched over where each crystal ends and how the two lie, with single atoms of Au added or removed, and r²SCAN relaxed 10 of its lowest structures. The lowest of those was taken, with chemical potentials in the middle of their range. Short anneals with that potential then found no lower arrangement of the same atoms. The search may have missed a lower structure, and kept only abrupt ones, so any mixing or further reaction of the two crystals is left out. The structure wasn't compared with a measured one.", "definitions": "The segregation energy is that of the cell with Te on the lowest site found at the interface, less that with it on the lowest found in one side's interior, both in place of P. It is negative where the dopant prefers the interface, which reaches from about 5.7 Å under the boundary to 4.1 Å over it. The boundary is the height at which InP, below, meets Au. The energies in sites count from that lowest site at the interface. Every cell is neutral and has one dopant, so in an interior too the dopants form a sheet. Its carriers can pass to the other side, 1 to 2 nm away, so that reference isn't a bulk crystal's at a set Fermi level. The shift is the doped cell's barrier for electrons less the clean cell's, from the electrostatic potential at the deep atoms of each side, so that it includes any band bending in the first 1 to 2 nm. The barrier for holes changes by as much the other way. A barrier lies between the Fermi level and a band edge of bulk InP, and is negative where the Fermi level is in that band. It wasn't tried in place of In or Au or as an interstitial, where it may lie lower.", "warnings": ["Inside InP the dopant trades some charge with Au, which lowers that reference by an amount that depends on its depth and density.", "Some of these results are doubtful; see the notes after them."], "dopant_density_in_1e14_per_cm2": 1.43, "segregation_energy_eV": {"from the interior of InP": {"r2SCAN": -0.87, "HSE06": -0.89}}, "electron_barrier_shift_eV": {"r2SCAN": -0.32, "HSE06": -0.35}, "lowest_site_at_the_interface": {"relaxed_in": "r2SCAN", "place": "the second atomic layer of InP", "sort": "in place of P", "height_over_the_boundary_A": -2.6, "neighbours": "4 In at 2.83 to 2.91 Å", "replaces_atom": 73}, "barriers_eV": {"r2SCAN": {"clean": {"for electrons": 0.35, "for holes": 0.68}, "doped": {"for electrons": 0.03, "for holes": 1.0}}, "HSE06": {"clean": {"for electrons": 0.46, "for holes": 0.89}, "doped": {"for electrons": 0.11, "for holes": 1.24}}}, "at_a_lower_density_in_r2SCAN": {"dopant_density_in_1e14_per_cm2": 0.72, "segregation_energy_eV": {"from the interior of InP": -0.67}, "electron_barrier_shift_eV": -0.16, "neighbours_at_the_interface": "4 In at 2.84 to 2.91 Å"}, "sites": [{"relaxed_in": "r2SCAN", "place": "the interior of InP", "sort": "in place of P", "height_over_the_boundary_A": -14.3, "neighbours": "4 In at 2.85 to 2.87 Å", "replaces_atom": 38, "counts_as_the_interface": false, "energy_eV": {"r2SCAN": 0.87, "HSE06": 0.89}, "raises_the_upper_ends_levels_against_the_lowers_by_eV": {"r2SCAN": 1.11}}, {"relaxed_in": "r2SCAN", "place": "the sixth atomic layer of InP", "sort": "in place of P", "height_over_the_boundary_A": -8.4, "neighbours": "4 In at 2.83 to 2.87 Å", "replaces_atom": 42, "counts_as_the_interface": false, "energy_eV": {"r2SCAN": 0.57}, "raises_the_upper_ends_levels_against_the_lowers_by_eV": {"r2SCAN": 0.85}}, {"relaxed_in": "r2SCAN", "place": "the fourth atomic layer of InP", "sort": "in place of P", "height_over_the_boundary_A": -5.5, "neighbours": "4 In at 2.82 to 2.88 Å", "replaces_atom": 71, "counts_as_the_interface": true, "energy_eV": {"r2SCAN": 0.33, "HSE06": 0.32}, "electron_barrier_shift_eV": {"r2SCAN": -0.72, "HSE06": -0.79}}, {"relaxed_in": "r2SCAN", "place": "the second atomic layer of InP", "sort": "in place of P", "height_over_the_boundary_A": -2.6, "neighbours": "4 In at 2.83 to 2.91 Å", "replaces_atom": 73, "counts_as_the_interface": true, "energy_eV": {"r2SCAN": 0.0, "HSE06": 0.0}, "electron_barrier_shift_eV": {"r2SCAN": -0.32, "HSE06": -0.35}}], "change_in_an_electrons_potential_energy": {"about": "In r²SCAN, with the dopant on that lowest site: the median over the other atoms in slices of 4 Å, against the deep atoms of InP.", "height_over_the_boundary_A": [-29, -26, -22, -18, -14, -10, -6, -2, 2, 6, 10, 14], "eV": [0.0, 0.0, 0.0, 0.0, 0.0, 0.0, -0.02, 0.14, 0.31, 0.32, 0.32, 0.31]}, "structures": {"about": "Cartesian positions in Å, both relaxed in r²SCAN. The doped one has the lowest site at the interface, and began from PET-MAD's relaxed structure. Atoms count from 1.", "cell": [[8.3535, 0.0, 0.0], [0.0, 8.3535, 0.0], [0.0, 0.0, 58.1638]], "boundary_z": 36.5, "held_atoms": [1, 2, 8, 9, 15, 16, 22, 23, 29, 30, 31, 32, 33, 34, 114, 115, 119, 120, 124, 125, 129, 130, 134, 135, 139, 140, 144, 145, 149, 150], "clean": ["P 4.171 6.384 7.728", "In 6.073 2.080 9.005", "P 6.258 4.172 10.475", "In 8.348 0.027 11.955", "P 8.349 2.090 13.452", "In 2.071 6.266 14.910", "P 2.084 0.001 16.388", "P 4.171 1.966 7.344", "In 6.446 6.257 9.005", "P 6.262 8.349 10.475", "In 8.348 4.154 11.955", "P 8.349 6.267 13.412", "In 2.096 2.089 14.910", "P 2.084 4.177 16.387", "P 8.348 6.140 7.344", "In 2.270 2.080 9.005", "P 2.085 4.172 10.475", "In 4.172 8.331 11.954", "P 4.172 2.090 13.412", "In 6.273 6.266 14.910", "P 6.261 0.001 16.388", "P 8.348 2.206 7.728", "In 1.896 6.257 9.005", "P 2.082 8.349 10.475", "In 4.172 4.204 11.955", "P 4.172 6.267 13.452", "In 6.248 2.089 14.910", "P 6.261 4.177 16.388", "H 4.171 7.615 7.033", "H 4.171 5.523 6.611", "H 4.171 3.371 7.124", "H 8.348 7.545 7.121", "H 8.348 3.435 7.030", "H 8.348 1.341 6.614", "In 4.173 4.180 17.865", "P 4.173 6.265 19.346", "In 6.260 2.088 20.821", "P 6.262 4.176 22.299", "In 8.350 -0.001 23.777", "P 8.350 2.087 25.255", "In 2.085 6.263 26.733", "P 2.086 -0.002 28.211", "In 4.174 4.174 29.689", "In 4.173 8.350 17.865", "P 4.173 2.088 19.341", "In 6.263 6.264 20.821", "P 6.262 -0.001 22.299", "In 8.350 4.175 23.777", "P 8.350 6.264 25.255", "In 2.086 2.086 26.733", "P 2.086 4.175 28.211", "In 4.174 -0.003 29.689", "In 8.349 4.174 17.865", "P 8.350 6.265 19.341", "In 2.086 2.088 20.821", "P 2.085 4.176 22.299", "In 4.173 -0.002 23.777", "P 4.174 2.087 25.255", "In 6.262 6.263 26.733", "P 6.262 -0.002 28.211", "In 8.351 4.174 29.689", "In 8.349 0.003 17.865", "P 8.350 2.088 19.346", "In 2.083 6.264 20.821", "P 2.085 -0.001 22.299", "In 4.173 4.176 23.777", "P 4.174 6.264 25.255", "In 6.262 2.086 26.733", "P 6.262 4.175 28.211", "In 8.351 -0.003 29.689", "P 8.351 6.262 31.167", "In 2.086 2.085 32.646", "P 2.086 4.173 34.131", "In 4.175 8.349 35.672", "P 4.174 6.262 31.167", "In 6.263 2.085 32.646", "P 6.263 4.174 34.131", "In 8.351 8.350 35.672", "Au 2.087 8.349 37.694", "Au -0.001 8.348 39.647", "Au 6.264 8.348 41.641", "Au -0.001 2.084 37.509", "Au 6.264 2.083 39.666", "Au 4.176 2.083 41.650", "Au 6.264 8.349 37.694", "Au 4.176 8.348 39.647", "Au 2.088 8.348 41.641", "Au 4.175 2.084 37.509", "Au 2.087 2.083 39.666", "Au -0.001 2.083 41.650", "P 8.351 2.086 31.167", "In 2.086 6.262 32.646", "P 2.086 8.350 34.131", "In 4.175 4.173 35.672", "P 4.174 2.086 31.167", "In 6.263 6.262 32.646", "P 6.263 8.350 34.131", "In 8.352 4.173 35.672", "Au 2.087 4.172 37.694", "Au -0.001 4.172 39.647", "Au 6.264 4.171 41.641", "Au -0.001 6.261 37.509", "Au 6.264 6.260 39.666", "Au 4.176 6.259 41.650", "Au 6.264 4.172 37.694", "Au 4.176 4.172 39.647", "Au 2.088 4.171 41.641", "Au 4.175 6.261 37.509", "Au 2.087 6.260 39.666", "Au -0.001 6.259 41.650", "Au 2.088 2.082 43.654", "Au 0.000 2.081 45.658", "Au 6.265 2.080 47.652", "Au 4.174 2.080 49.652", "Au 2.064 2.080 51.664", "Au 0.000 8.347 43.646", "Au 6.265 8.346 45.652", "Au 4.177 8.346 47.648", "Au 2.086 8.345 49.652", "Au 8.330 8.345 51.664", "Au 2.088 6.259 43.654", "Au 0.000 6.258 45.658", "Au 6.265 6.257 47.652", "Au 4.174 6.256 49.652", "Au 2.064 6.256 51.664", "Au 0.000 4.170 43.646", "Au 6.265 4.170 45.652", "Au 4.177 4.169 47.648", "Au 2.086 4.168 49.652", "Au 8.330 4.168 51.664", "Au 6.265 2.082 43.654", "Au 4.177 2.081 45.658", "Au 2.088 2.080 47.652", "Au 8.351 2.080 49.652", "Au 6.241 2.080 51.664", "Au 4.176 8.347 43.646", "Au 2.089 8.346 45.652", "Au 0.000 8.346 47.648", "Au 6.262 8.345 49.652", "Au 4.153 8.345 51.664", "Au 6.265 6.259 43.654", "Au 4.177 6.258 45.658", "Au 2.088 6.257 47.652", "Au 8.351 6.256 49.652", "Au 6.241 6.256 51.664", "Au 4.176 4.170 43.646", "Au 2.089 4.170 45.652", "Au 0.000 4.169 47.648", "Au 6.262 4.168 49.652", "Au 4.153 4.168 51.664"], "doped": ["P 4.171 6.384 7.524", "In 6.073 2.080 8.801", "P 6.259 4.172 10.269", "In 8.349 0.027 11.748", "P 8.350 2.091 13.243", "In 2.073 6.267 14.701", "P 2.086 0.002 16.177", "P 4.171 1.966 7.140", "In 6.446 6.257 8.801", "P 6.262 8.349 10.270", "In 8.349 4.155 11.747", "P 8.350 6.267 13.204", "In 2.097 2.090 14.701", "P 2.086 4.178 16.178", "P 8.348 6.140 7.140", "In 2.270 2.080 8.801", "P 2.085 4.172 10.269", "In 4.172 8.332 11.748", "P 4.173 2.091 13.204", "In 6.274 6.266 14.699", "P 6.263 0.002 16.174", "P 8.348 2.206 7.524", "In 1.896 6.257 8.801", "P 2.082 8.349 10.269", "In 4.172 4.204 11.748", "P 4.173 6.267 13.244", "In 6.249 2.091 14.699", "P 6.263 4.178 16.176", "H 4.171 7.615 6.829", "H 4.171 5.523 6.407", "H 4.171 3.371 6.920", "H 8.348 7.545 6.917", "H 8.348 3.435 6.826", "H 8.348 1.341 6.410", "In 4.175 4.181 17.654", "P 4.177 6.268 19.132", "In 6.262 2.089 20.609", "P 6.264 4.178 22.085", "In 8.355 0.001 23.564", "P 8.361 2.094 25.036", "In 2.088 6.264 26.526", "P 2.088 -0.001 28.005", "In 4.179 4.177 29.489", "In 4.176 8.352 17.652", "P 4.177 2.089 19.127", "In 6.265 6.267 20.609", "P 6.264 0.001 22.088", "In 8.359 4.177 23.554", "P 8.361 6.261 25.035", "In 2.089 2.088 26.526", "P 2.089 4.176 28.010", "In 4.212 -0.001 29.442", "In 8.351 4.175 17.654", "P 8.351 6.268 19.127", "In 2.089 2.086 20.603", "P 2.088 4.178 22.073", "In 4.174 0.000 23.564", "P 4.169 2.094 25.035", "In 6.265 6.247 26.498", "P 6.265 0.000 27.939", "In 8.353 4.174 29.489", "In 8.350 0.005 17.652", "P 8.350 2.089 19.132", "In 2.086 6.269 20.603", "P 2.088 0.001 22.084", "In 4.170 4.178 23.554", "P 4.169 6.261 25.036", "In 6.265 2.107 26.498", "P 6.266 4.176 28.000", "In 8.318 0.000 29.443", "P 8.307 6.282 30.943", "In 2.090 1.871 32.314", "Te 2.091 4.170 33.958", "In 4.192 8.345 35.607", "P 4.224 6.283 30.945", "In 6.265 2.067 32.522", "P 6.267 4.176 33.976", "In 8.343 8.343 35.607", "Au 2.093 8.360 37.631", "Au 0.014 8.350 39.630", "Au 6.269 8.345 41.649", "Au 0.026 2.051 37.472", "Au 6.269 2.056 39.679", "Au 4.171 2.079 41.640", "Au 6.269 8.356 37.670", "Au 4.171 8.350 39.630", "Au 2.092 8.350 41.634", "Au 4.160 2.052 37.473", "Au 2.092 2.085 39.634", "Au 0.013 2.079 41.640", "P 8.308 2.068 30.945", "In 2.088 6.469 32.312", "P 2.090 8.346 34.013", "In 4.381 4.182 35.760", "P 4.223 2.069 30.944", "In 6.266 6.285 32.523", "P 6.267 8.353 34.018", "In 8.156 4.183 35.761", "Au 2.095 4.174 37.642", "Au 0.038 4.175 39.658", "Au 6.269 4.173 41.625", "Au 0.027 6.301 37.482", "Au 6.269 6.284 39.666", "Au 4.172 6.267 41.639", "Au 6.269 4.158 37.812", "Au 4.146 4.176 39.661", "Au 2.091 4.174 41.655", "Au 4.162 6.300 37.481", "Au 2.092 6.267 39.630", "Au 0.011 6.266 41.638", "Au 2.091 2.081 43.652", "Au 0.001 2.082 45.653", "Au 6.266 2.080 47.650", "Au 4.174 2.080 49.652", "Au 2.064 2.080 51.664", "Au 0.005 8.348 43.646", "Au 6.268 8.346 45.647", "Au 4.178 8.346 47.649", "Au 2.086 8.345 49.652", "Au 8.330 8.345 51.664", "Au 2.091 6.264 43.650", "Au 0.001 6.259 45.653", "Au 6.266 6.258 47.650", "Au 4.174 6.257 49.652", "Au 2.064 6.257 51.664", "Au -0.003 4.171 43.644", "Au 6.267 4.171 45.653", "Au 4.177 4.169 47.647", "Au 2.086 4.168 49.652", "Au 8.330 4.168 51.664", "Au 6.268 2.087 43.641", "Au 4.180 2.082 45.653", "Au 2.089 2.081 47.650", "Au 8.351 2.080 49.652", "Au 6.241 2.080 51.664", "Au 4.178 8.349 43.646", "Au 2.091 8.347 45.654", "Au 0.001 8.346 47.649", "Au 6.262 8.345 49.652", "Au 4.153 8.345 51.664", "Au 6.268 6.255 43.642", "Au 4.180 6.259 45.652", "Au 2.090 6.258 47.651", "Au 8.351 6.257 49.652", "Au 6.241 6.257 51.664", "Au 4.185 4.171 43.644", "Au 2.091 4.171 45.649", "Au 0.002 4.169 47.648", "Au 6.262 4.168 49.652", "Au 4.153 4.168 51.664"]}, "notes_on_the_results": {"warnings": ["In r²SCAN the Fermi level of the doped cell lies at or past a band edge of InP. Carriers then limit the shift, which depends on the method's gap and the slab's thickness.", "In r²SCAN a site about halfway to the interior of InP differs from the like site there by −0.30 eV, so that reference depends on its depth or its neighbours.", "In r²SCAN the segregation energy from InP changes by +0.20 eV at the lower density, so the main value isn't a lone dopant's."]}, "run_times": ["r²SCAN relaxation in our DFT code, 14 runs (150 atoms): 370 to 1,011 s each on 16 vCPUs (AMD EPYC).", "search of the dopant's sites with the learned potential PET-MAD (150 atoms): 146 s on 16 vCPUs (AMD EPYC).", "r²SCAN single point in our DFT code, 7 runs (150 to 300 atoms): 268 to 764 s each on 32 vCPUs (AMD EPYC).", "r²SCAN single point in our DFT code, 13 runs (150 atoms): 125 to 976 s each on 16 vCPUs (AMD EPYC).", "HSE06 single point in our DFT code, 4 runs (150 atoms): 401 to 855 s each on 60 vCPUs (AMD EPYC, Intel Xeon).", "HSE06 single point in our DFT code, 4 runs (150 atoms): 302 to 365 s each on 32 vCPUs (AMD EPYC).", "r²SCAN relaxation in our DFT code, 6 runs (300 atoms): 390 to 694 s each on 32 vCPUs (AMD EPYC).", "r²SCAN band edges of a bulk crystal in our DFT code, 2 runs (2 atoms): 6 to 7 s each on 16 vCPUs (AMD EPYC).", "HSE06 band edges of a bulk crystal in our DFT code (2 atoms): 11 s on 16 vCPUs (AMD EPYC)."]}